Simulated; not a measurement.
{"defect": "F in place of O", "place": "1.8 Å from the electrode's outer plane at interface 1", "stack": "amorphous HfO₂ between Ti₃AlC(001) electrodes", "series": ["F in place of O, in a stack of amorphous HfO₂ between Ti₃AlC(001) electrodes, by its depth", "Impurities in place of O at interface 1, in a stack of amorphous HfO₂ between Ti₃AlC(001) electrodes, by the element", "F in place of O at the interface, for amorphous HfO₂ between electrodes, by the electrode"], "model": "The clean cell has 285 atoms and an area of 139 Å², with sides of 11.8 and 11.8 Å. It repeats the electrode and the oxide with no vacuum, so it's a shorted capacitor with two interfaces, whose outer planes of metal are 18.5 Å apart. The electrode is 5 atomic planes of cubic antiperovskite Ti₃AlC(001), ending in its planes of Ti and Al, as a stand-in for TiAlC. It has r²SCAN's lattice. The oxide has its exact formula, with no further oxygen for the electrode. So thin a glass lies partly in layers along the electrodes. The learned potential PET-MAD melted the oxide and cooled it over 19 ps to its bulk's density, with springs that kept the electrode whole and the layers from mixing. r²SCAN took the lowest of 3 such stacks, tried 14 local disturbances on it (none of the last round lowered it by over 0.06 eV), and relaxed its atoms and period. It is one model, and a real interface has many structures. A barrier comes from a straight line through the oxide's inner potentials, extended towards the metal, though in a glass they can bend. ", "method": "Plane-wave PAW DFT, with waves that fade out about a cutoff of 510 eV and end at 561, a shifted 2×2×1 k-mesh and 0.2 eV of Gaussian smearing, extrapolated to none. The meta-GGA r²SCAN relaxed all the atoms. The screened hybrid HSE06, the meta-GGA LAK and the GGA PBEsol are single points on its structures. Each functional's last run had a search for lower electronic states, and a free spin unless a note says otherwise. A hybrid gives the oxide the widest gap of these, and is the least suited to the metal. The learned potential PET-MAD relaxed 14 starts at this site. r²SCAN relaxed 3 of the resulting forms. Before r²SCAN's lowest form was chosen, another learned potential relaxed 64 distortions of the best so far, which gave no new form to try. The lattice is the clean stack's. Every formation energy includes r²SCAN's step to a 4×4×1 mesh, which is +0.00 eV. The oxide's band edges are its bulk's in the same functional, lined up by the potential at its inner atoms. A glass's lie in the tails of its bands. The cell is neutral, so any charge on the defect comes from the electrodes, whose Fermi level sets it. Every value is for this cell's 7.2 × 10¹³ defects per cm², with no correction to a lone defect. Inside the oxide that density favours smaller charges, lowers a positive defect's levels and raises a negative one's. No value has vibrations or temperature.", "known_errors": "Against 10 measured barriers for electrons, in stacks with stoichiometric interfaces, HSE06 was 1.34 eV off on average (42% of their size), mostly too low. That failed our check, as it did no better between like cases than predicting no change. Against 8 measured barriers for electrons, in stacks with oxidised interfaces, HSE06 was 0.80 eV off on average (25% of their size), mostly too low. That failed our check, as it did no better between like cases than predicting no change. A defect's shift of the barrier had the measured sign in 9 of 9 cases in HSE06, as a median over sites, though 7 of those medians were under 0.1 eV. No formation energy or size of a shift was checked. Where this model's barriers differ from a real gate's, a defect inside the oxide can take another charge there, and its energy differs by about its charge times that. In r²SCAN, doubling the cell's area (at one k-point) lowered the formation energies of charged defects inside the oxide by 0.07 to 0.21 eV in HfO₂ (four cases, averaging 3.5% of their mean size) and by 0.4 to 0.5 eV in SiO₂ (three, 23%). It moved two in amorphous Al₂O₃ by −0.1 and +0.7 eV, the second of which had rebuilt the small cell's glass, and two at an interface by up to 0.06 eV. A harder search, from other random starts, agreed within 0.02 eV in 22 of 23 sampled cases, and lowered one O vacancy in a glass by 1.4 eV (23%). Both used only PET-MAD. Further starts from another learned potential lowered 5 of 50 cases by over 0.1 eV, by a median of 0.4 eV (19%) and up to 4.8, and the method says whether this case had those. No search annealed, so a lower form can still be missed, above all in a glass.", "notes": ["In r²SCAN the bonding also changed over 5 Å from the defect (Hf130–O248), which is particular to this model, and the bands' shifts include that dipole.", "In r²SCAN and PBEsol the oxide's inner atoms hold a little charge at the Fermi level, in the tails of the electrode's states or in states of their own.", "With a free spin HSE06 makes a false magnet of this electrode (0.10 μB on its average atom), so its values here have no spin.", "In LAK the spins of far atoms differ from the clean stack's, which adds noise to that energy."], "conventions": "A formation energy exchanges atoms with F₂ molecules and O₂ molecules. Edges and peaks count from the Fermi level, and the near atoms' places from the defect, with z rising through the oxide from interface 1 to 2. The barrier runs from the Fermi level to the oxide's conduction edge. The bands' shift fades towards a far electrode because the two are shorted. The barrier's shift follows that of the bands back to the nearer interface, and a positive one raises the electrode's effective work function. A peak is one in the density of Kohn–Sham states on the oxide's atoms near the defect, between −5 and +2.8 eV, and isn't a charge transition level. An orbital of both spins that lay wholly on those atoms would count as two states.", "the_site_in_the_clean_stack_in_r²SCAN": [{"atom": "O237", "bonds_angstrom": ["Al 1.83", "Hf 2.07", "Hf 2.14"], "bader_charge": -1.54}], "formation_energy_eV": {"HSE06": 0.68, "LAK": 0.68, "r²SCAN": 0.73, "PBEsol": 0.71}, "electron_barrier_of_the_clean_interface_eV": {"HSE06": 1.19, "LAK": 0.94, "r²SCAN": 0.91, "PBEsol": 0.75}, "shift_of_that_barrier_eV": {"HSE06": -0.09, "LAK": -0.06, "r²SCAN": -0.07, "PBEsol": -0.05}, "agreement_of_the_functionals": {"formation_energy": "the same sign in all, with a spread of 0.05 eV, or 7% of its mean size", "shift_of_the_barrier": "the same sign in all, with a spread of 0.04 eV, or 59% of its mean size"}, "relaxed_structure": {"r²SCAN": {"bonds_angstrom": {"F286": {"Al85": 1.95, "Hf154": 2.28, "Hf137": 2.3}}, "broken_bonds_angstrom": {"Hf130–O248": 2.88}, "largest_move_of_a_host_atom_angstrom": {"within 5 Å": 0.21, "beyond": 0.21}, "near_atoms_angstrom": {"F286": [0.0, 0.0, 0.0], "Al85": [0.53, -0.18, -1.86], "Hf154": [-0.99, 1.73, 1.12], "Hf137": [-0.92, -1.77, 1.16], "O208": [-1.34, -0.01, 2.17], "O201": [1.23, -1.14, 2.0], "O218": [-2.55, -1.05, 0.15], "O185": [0.43, 2.96, 0.29], "O179": [0.54, -3.13, 0.27], "Ti86": [-2.66, -0.39, -1.73], "O259": [0.35, 1.74, 2.66], "O140": [-2.78, 1.78, -0.04], "O145": [3.37, -0.47, 0.24], "Ti84": [0.55, 2.95, -1.72], "Hf170": [2.5, -2.28, 0.78], "Hf111": [2.14, 0.38, 3.04], "O106": [2.7, 1.84, 1.82]}}}, "electrons": {"HSE06": {"oxide_edges_nearest_the_defect_in_the_clean_stack_eV": {"valence": -4.36, "conduction": 1.19}, "those_edges_as_the_layer_of_defects_shifts_them_eV": {"valence": -4.44, "conduction": 1.12}, "peaks_that_it_adds_in_that_gap": "none found", "bader_electrons_gained_by_the_electrode": 0.28, "bader_charges": {"F286": -0.95, "Al85": -0.52, "Hf154": 2.75, "Hf137": 2.76}, "their_changes_from_the_clean_stack": {"Al85": -0.38, "Hf154": 0.01, "Hf137": 0.01}, "shift_of_the_oxide's_bands_eV_by_distance_from_that_interface": {"4 Å": -0.08, "7 Å": -0.05, "9 Å": -0.04, "12 Å": -0.02, "14 Å": -0.01}}, "LAK": {"oxide_edges_nearest_the_defect_in_the_clean_stack_eV": {"valence": -3.65, "conduction": 0.94}, "those_edges_as_the_layer_of_defects_shifts_them_eV": {"valence": -3.71, "conduction": 0.87}, "peaks_that_it_adds_in_that_gap": "none found", "bader_electrons_gained_by_the_electrode": 0.28, "bader_charges": {"F286": -0.93, "Al85": -0.79, "Hf154": 2.75, "Hf137": 2.76}, "their_changes_from_the_clean_stack": {"Al85": -0.38, "Hf154": 0.0, "Hf137": 0.01}, "spin_on_the_near_atoms_muB": 0.04, "shift_of_the_oxide's_bands_eV_by_distance_from_that_interface": {"4 Å": -0.06, "7 Å": -0.04, "9 Å": -0.03, "12 Å": -0.01, "14 Å": -0.01}}, "r²SCAN": {"oxide_edges_nearest_the_defect_in_the_clean_stack_eV": {"valence": -3.54, "conduction": 0.91}, "those_edges_as_the_layer_of_defects_shifts_them_eV": {"valence": -3.6, "conduction": 0.84}, "peaks_that_it_adds_in_that_gap": "none found", "bader_electrons_gained_by_the_electrode": 0.28, "bader_charges": {"F286": -0.93, "Al85": -0.57, "Hf154": 2.7, "Hf137": 2.71}, "their_changes_from_the_clean_stack": {"Al85": -0.36, "Hf154": 0.0, "Hf137": 0.01}, "spin_on_the_near_atoms_muB": 0.02, "shift_of_the_oxide's_bands_eV_by_distance_from_that_interface": {"4 Å": -0.06, "7 Å": -0.04, "9 Å": -0.03, "12 Å": -0.01, "14 Å": -0.01}}, "PBEsol": {"oxide_edges_nearest_the_defect_in_the_clean_stack_eV": {"valence": -3.14, "conduction": 0.75}, "those_edges_as_the_layer_of_defects_shifts_them_eV": {"valence": -3.19, "conduction": 0.7}, "peaks_that_it_adds_in_that_gap": "none found", "bader_electrons_gained_by_the_electrode": 0.27, "bader_charges": {"F286": -0.92, "Al85": -0.34, "Hf154": 2.58, "Hf137": 2.59}, "their_changes_from_the_clean_stack": {"Al85": -0.32, "Hf154": 0.01, "Hf137": 0.01}, "spin_on_the_near_atoms_muB": 0.0, "shift_of_the_oxide's_bands_eV_by_distance_from_that_interface": {"4 Å": -0.05, "7 Å": -0.03, "9 Å": -0.02, "12 Å": -0.01, "14 Å": -0.01}}}, "run_times": ["search of the defect's forms with the learned potential PET-MAD (285 atoms): 215 s on 16 vCPUs (AMD EPYC).", "relaxation with r²SCAN (285 atoms): 162 s on 16 vCPUs (AMD EPYC).", "single point with r²SCAN, 3 runs (285 atoms): 2,310 to 3,974 s each on 32 vCPUs (AMD EPYC).", "relaxation with r²SCAN, 4 runs (285 atoms): 1,094 to 1,813 s each on 32 vCPUs (AMD EPYC).", "relaxations with a learned potential, and not DFT (285 atoms): 11 s on one shared H100.", "single point with r²SCAN, 2 runs (285 atoms): 125 to 148 s each on one H200.", "single point with HSE06, 3 runs (285 atoms): 113 to 978 s each on one H200.", "single point with LAK, 2 runs (285 atoms): 3,416 to 6,675 s each on 32 vCPUs (AMD EPYC, Intel Xeon).", "single point with PBEsol, 2 runs (285 atoms): 959 to 1,095 s each on 32 vCPUs (AMD EPYC, Intel Xeon)."]}